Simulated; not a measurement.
{"formula": "Cd2TeSe", "space_group": "P-4m2", "property": "point defect", "of": {"defect": "Se vacancy"}, "method": {"name": "HSE06 supercell at one k-point, with the atoms held where r²SCAN+rVV10 left them after a search in PBEsol, and corrected for its size", "program": "VASP 6.6.1, with our DFT code for the band gap and the permittivities, and pydefect 0.10.1 for the correction", "known_error": "Seven anion vacancies' levels were 0.5 eV from measured ones on average."}, "notes": ["Charges from +2 to 0 were calculated, in a supercell of 48 atoms whose images lie 11.8 Å apart. There, at one mean-value k-point, away from Γ, VASP relaxed seven defect structures with PBEsol, and then, with r²SCAN+rVV10, the best at each charge that the defect held. A relaxation stops, often at its first step in the second functional, once it is predicted to gain under 4 meV more in the first or 8 meV in the second, and that gain is counted. One that runs out of steps may have up to 50 meV left. The size correction (after Kumagai and Oba) uses a static permittivity of 10.3 to 10.4 by axis.", "The remaining notes are on the crystal's structure and ground state.", "Without spin–orbit coupling, a narrow gap in r²SCAN+rVV10 of a compound of Sb, Te, Hg or Tl can be too wide as well as too narrow.", "With spin–orbit coupling a gap in r²SCAN+rVV10 is usually too narrow, so it needn't be nearer the real one than the gap without."], "caution": "Some of these results are doubtful; see the notes after them.", "values": {"host_band_gap_eV": 1.35, "stable_charges": [2, 0], "further_charges_may_be_stable": true, "transition_levels": [{"charges": "+2/0", "above_valence_band_eV": 1.06, "below_conduction_band_eV": 0.29}]}, "structure": {"cell": {"a": 4.47, "c": 6.284}, "sites": [["Cd", "2g", 0, 0.5, 0.2679], ["Te", "1a", 0, 0, 0], ["Se", "1c", 0.5, 0.5, 0.5]], "relaxed_in": "r²SCAN+rVV10", "starting_structure": "a calculated one from the Materials Project"}, "ground_state": {"method": "r²SCAN+rVV10", "program": "our DFT code", "energy_above_hull_meV_per_atom": 15, "magnetic_order": "none"}, "notes_on_the_results": {"notes": ["VASP then ran HSE06 on three of the defect's structures and on the perfect cell, with the atoms held. Those are the states that were stable in r²SCAN or might become so, and the hybrid hasn't tested any other charge. The valence-band top is the perfect cell's highest level, moved by r²SCAN's step from its k-point to the true top, and the gap of 1.4 eV is HSE06's by our DFT code. These values leave out spin–orbit coupling, which narrows the ground state's gap by 0.22 eV.", "As the Fermi level rises through the gap, the defect's charge goes from +2 to 0. (+2/0) lies 1.06 eV above the valence-band top and 0.29 eV below the conduction-band bottom. It takes more than one electron at once (negative U), and there the charge +1 lies 0.24 eV higher by a hydrogen-like estimate. No negative state was found to be stable in the gap.", "Counting from the valence-band top, the study from r²SCAN+rVV10's energies, in the same gap, has (+2/0) at 0.83 eV.", "At a charge of +2, its 4 nearest Cd (at first 2.67 Å away) move about 0.8 Å outwards. At a charge of 0, its 4 nearest Cd (at first 2.67 Å away) move by up to 0.7 Å outwards and 0.8 Å inwards.", "No run was made at a negative charge, since the search stops where PBEsol shows no level of the defect's own for more electrons, so such a state isn't ruled out."]}, "run_times": {"this_property": ["Our DFT code, r²SCAN single point, 2 runs (4 atoms): 7 s (72 k-points) and 9 s (294 k-points) on 4 vCPUs (AMD EPYC).", "Our DFT code, r²SCAN single point with band energies, 3 runs (4 atoms, 245 k-points): from 7 s (bands at 3 k-points) to 16 s (bands at 100 k-points) on 4 vCPUs (AMD EPYC), summing to 33 s.", "Our DFT code, HSE06 single point (4 atoms, 108 k-points): 19 s on 16 vCPUs (AMD EPYC).", "Our DFT code, r²SCAN DFPT Γ-point phonons, permittivity and Born charges with their ground state (4 atoms, 245 k-points, 1,296-point k-mesh for the density and further k-points of its own for the field's response): 25 s on 16 vCPUs (AMD EPYC).", "pydefect, finite-size charge corrections, 8 runs: 2 to 3 s each on 4 vCPUs (AMD EPYC), summing to 17 s.", "Its runs, timed or not, include those on the perfect crystal, and the semilocal search for the defect's structures."]}}